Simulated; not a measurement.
{"formula": "Mg3IrGa", "space_group": "Pmmn", "property": "optical response and colour of a metal", "method": {"name": "r²SCAN", "program": "dft", "known_error": "In our tests on 21 metals, its reflectance near 633 nm missed the measured one by 4 percentage points in the median, but by 19 to 28 in copper, TiN and AuAl₂, and in an earlier test by 38 in VN."}, "notes": ["The spectrum is that of independent particles, without local fields or spin–orbit coupling. The free electrons' damping isn't calculated, but taken as 0.1 eV. The transitions between bands are smeared by 0.1 eV, and their lifetimes, which would smooth peaks and dips, are left out.", "A reflectance is a flat surface's at normal incidence, and the colour is that of its mirror reflection in daylight. They and ε are means over polarisations. The film is free-standing and has that mean ε, and the sunlight is AM1.5G. The sphere is far smaller than the wavelength, and a value for a range is a mean over photon energy. The dip is the lowest clear local minimum from 390 to 750 nm, and its place is only rough.", "The lowest plasmon is taken as the first energy at which ε₁ rises through zero with an ε₂ under 2, or under 5 if that zero is sharp. The strongest peak of energy loss can lie far higher. Over 8 eV ε₁ often grazes zero, so the plasmon can be many eV wide, and another zero could have counted. Its energy hasn't been tested against measurement."], "structure": {"origin_choice": 2, "cell": {"a": 4.48, "b": 7.923, "c": 5.209}, "sites": [["Mg", "2a", 0.25, 0.25, 0.2372], ["Mg", "4e", 0.25, 0.0592, 0.7047], ["Ir", "2b", 0.25, 0.75, 0.5083], ["Ga", "2b", 0.25, 0.75, 0.0335]], "relaxed_in": "r²SCAN", "starting_structure": "a calculated one from the Alexandria database"}, "values": {"unscreened_plasma_energy_of_free_electrons_eV": 5.39, "least_unscreened_plasma_energy_over_polarisations_eV": 4.6, "polarisation_of_plasmon_and_onset": "along a", "lowest_plasmon_eV": 13.65, "interband_onset_eV": null, "reflectance_percent": {"450 nm": 57, "550 nm": 58, "633 nm": 53, "650 nm": 53}, "permittivity_at_633_nm": {"ε1": -0.26, "ε2": 18}, "dip_in_reflectance": {"wavelength_nm": 630, "reflectance_percent": 53}, "interband_ε2": {"0.5 eV": 41, "0.75 eV": 22, "1 eV": 12, "1.25 eV": 13, "1.5 eV": 18, "2 eV": 18, "3 eV": 11, "5 eV": 5.4}, "plasmonic_quality_−ε1/ε2_at_633_nm": 0.01, "colour_CIELAB": {"L*": 80, "a*": -5, "b*": 0, "C*": 5}, "sunlight_absorbed_by_an_opaque_piece_percent": 39, "daylight_through_a_10_nm_film_percent": 23, "width_of_hyperbolic_range_eV": 0.0, "absorption_of_a_small_sphere_in_water_um2_per_um3": {"400 to 700 nm": 19, "700 to 1350 nm": 7.2}, "mean_interband_ε2_from_800_to_2500_nm": 19}, "ground_state": {"method": "r²SCAN", "program": "dft", "energy_above_hull_meV_per_atom": 85, "magnetic_order": "none"}, "notes_on_the_results": {"notes": ["The free electrons' plasma energy is 5.39 eV (6.0 along a, 4.6 along b and 5.4 along c). The plasmon is given for light polarised along a, where the crystal conducts best. With the transitions between bands, the lowest plasmon lies at 13.65 eV, where that polarisation's ε₁ rises through zero and ε₂, with the free electrons' part, is 0.75.", "Up to 8 eV, the mean ε₂ of the transitions between bands has a local peak of 21 at 2.2 eV. For light polarised along a, the ε₂ of the transitions between bands is already over 1 at 0.3 eV, the lowest energy that is looked at, so no onset is given. A clear window, in which it stays under 1 just above the plasmon, is looked for only where the plasmon lies under 5 eV.", "At 633 nm, by axis, ε is −3.4 + 14i along a, 4.5 + 18i along b and −1.9 + 21i along c. Depending on the polarisation, it reflects 53% along a, 48% along b and 56% along c, a contrast of 8 points.", "The absorption of a small sphere of it in water has no strong, clear peak between 0.5 and 5 eV, but rises to 89 μm² per μm³ by 5 eV. The sphere's plasmon needs ε₁ near −3.5 and a small ε₂.", "From 1.19 eV to 2.17 eV, ε₁ is negative for one polarisation and positive for another, and that is the widest of several such stretches. But to count as hyperbolic it has to be larger in size than ε₂ in both, and no such range is 0.05 eV wide. Within that stretch it comes nearest at 1.60 eV, where ε is −7.6 + 16i along a, 5.6 + 16i along b and −3.9 + 25i along c."]}, "run_times": {"this_property": ["r²SCAN single point with independent-particle optics (10 atoms, 336 k-points, 168-point k-mesh for the optics, 127 bands, k·p interpolation between the k-points): 77 s on 4 vCPUs (AMD EPYC)."]}}